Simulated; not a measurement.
{"formula": "Pd9SnSb2", "space_group": "P4/mmm", "property": "plasma frequency and Fermi velocity", "method": {"name": "r²SCAN", "program": "The DFT code and BoltzTraP2 26.3.1", "known_error": "In our tests on 28 metals, its plasma frequencies missed the measured ones by 13% in the median and were mostly too high, most of all in the magnets Fe and FeSn, at 1.7 and 2.6 times the measured."}, "notes": ["BoltzTraP2 interpolated the bands from 684 irreducible k-points. The sums over the Fermi surface are at 300 K, without spin–orbit coupling. The plasma frequency is Drude's, unscreened. All electrons are taken to have one mean free path λ, which isn't calculated. Correlations that make electrons heavier are left out."], "values": {"plasma_frequency_eV": 3.73, "rms_fermi_velocity_1e5_m_per_s": 4.0, "resistivity_times_mean_free_path_1e-16_ohm_m2": 15.6, "lowest_plasma_frequency_eV": 3.14, "highest_plasma_frequency_eV": 4.0, "resistivity_times_mean_free_path_along_best_axis_1e-16_ohm_m2": 13.3, "resistivity_times_mean_free_path_along_worst_axis_1e-16_ohm_m2": 24.0}, "structure": {"cell": {"a": 4.018, "c": 12.024}, "sites": [["Pd", "1a", 0, 0, 0], ["Pd", "2e", 0, 0.5, 0.5], ["Pd", "2g", 0, 0, 0.3341], ["Pd", "4i", 0, 0.5, 0.1662], ["Sn", "1c", 0.5, 0.5, 0], ["Sb", "2h", 0.5, 0.5, 0.3322]], "relaxed_in": "r²SCAN", "starting_structure": "a calculated one from the Alexandria database"}, "ground_state": {"method": "r²SCAN", "program": "dft", "energy_above_hull_meV_per_atom": 48, "magnetic_order": "none"}, "notes_on_the_results": {"notes": ["The plasma frequency is 4.00 eV in the ab plane and 3.14 along c, with a root mean square of 3.73. On their own k-mesh, these sums have 0.54 states per eV and atom at the Fermi level.", "The resistivity times λ is 13.3 × 10⁻¹⁶ Ω m² in the ab plane and 24.0 along c, with a harmonic mean of 15.6."]}, "run_times": {"this_property": ["r²SCAN single point with band energies (12 atoms, 256 k-points, bands at 50 k-points): 24 s on 4 vCPUs (AMD EPYC).", "r²SCAN single point with band energies, 6 runs (12 atoms, 256 k-points): from 8 s (bands at 115 k-points) to 28 s (bands at 684 k-points) on 16 vCPUs (AMD EPYC), summing to 2.1 min.", "BoltzTraP2, band interpolation and Boltzmann transport, 4 runs (12 atoms, 7 bands): from 4 s (50 irreducible k-points) to 8 s (684 irreducible k-points) on 4 vCPUs (Intel Xeon), summing to 23 s.", "Together these used 36 vCPU-minutes."]}}